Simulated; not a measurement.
{"material": "amorphous SiO₂/largely crystalline HfO₂ with an oxide layer of 50% Dy and 50% Pa", "family": "dipole layers between amorphous silica and largely crystalline hafnia", "design": {"dopant": "Dy", "codopant": "Pa", "share": 50}, "added_cations_1e14_per_cm2": {"Dy": 3.63, "Pa": 3.63}, "method": "Learned potentials made this structure. NEP89 quenched the two films, and PET-MAD relaxed them, and then, with every mass set to 25 u, melted the middle of the stack at 5000 K, held it at 3200 K for 4.5 ps, cooled it to 1400 K in 9 ps and then to 100 K, and relaxed it. r²SCAN in our DFT code at 500 eV (PAW, Γ point, dipole correction) then relaxed it for up to 12 steps, towards 0.12 eV/Å. Atoms tagged 0 stayed where the potentials put them, and those tagged 2 moved as one body. The undoped stacks' and crystalline oxides' values were calculated beforehand in our DFT code, with the same PAW files. A threshold shift is the vacuum step of a blank, which is the same stack with a layer of HfO₂, less this stack's. The learned potential is poor for open 4f shells, so it melted Y in place of Dy, and only the DFT relaxation tells the two apart. There Dy is trivalent, with its 4f electrons held in the core, so their levels are left out of the gap.", "check_against_measurements": "This method missed its check: for six elements, differences between mean shifts were 0.32 V off, where 0.25 was allowed and predicting no change gives 0.44. That supports a large change's direction, and not its size. The other quantities are unchecked. Measured with Dy alone, in other stacks: about −0.25 V from a 1 nm cap, of which an unknown share reached the interface (Van Elshocht et al., Journal of Vacuum Science and Technology B 27, 209, 2009). No measured shift was compared for Pa.", "limits": "There is no silicon channel, gate metal or fixed charge, and the layer was put at the interface by hand. The potentials have no explicit long-range electrostatics. PET-MAD's energies favour large dipoles more than r²SCAN's do, so it probably exaggerates differences between layers. The slab's free faces can set its gap. The melt's height is fixed by an assumed volume for each oxide, which the added thickness mostly repeats.", "note": "This is one small glass. Its step scatters from glass to glass by 0.6 to 1.2 V, depending on the layer, so only the mean of many is a prediction. A state's shares are as our DFT code divides it among the atoms, and another division would give other shares.", "caution": "Some of these results are doubtful; see the notes after them.", "zero_of_the_shifts": "The blank only adds HfO₂ to HfO₂, which should shift nothing, yet its vacuum step lies 0.26 ± 0.05 V from that of the stack with no layer, for an unknown cause. So the zero of these shifts is unsure by about that much, and those from the blank were mostly more negative than the measured ones. This layer's mean shift is negative from the blank and positive from the stack with no layer, so the calculation doesn't show which way it moves a threshold.", "threshold_shift_of_all_cells_V": {"mean": -0.192, "standard_error": 0.068, "cells": 128, "mean_from_the_stack_with_no_layer": 0.073}, "r2SCAN": {"vacuum_step_hafnia_less_silica_eV": -1.685, "slab_gap_eV": 2.788, "highest_filled_state_shares": {"O": 0.94, "Si": 0.02, "Hf": 0.0, "Dy": 0.01, "Pa": 0.02}, "lowest_empty_state_shares": {"O": 0.09, "Si": 0.0, "Hf": 0.0, "Dy": 0.0, "Pa": 0.9}, "threshold_shift_V": -0.259, "largest_force_left_eV_per_angstrom": 0.11, "dopants": {"Dy": {"effective_coordination_number": 5.68, "oxygen_bond_angstrom": 2.277, "share_of_its_oxygens_on_Si": 0.5, "share_of_its_oxygens_on_Hf": 0.41}, "Pa": {"effective_coordination_number": 4.71, "oxygen_bond_angstrom": 2.149, "share_of_its_oxygens_on_Si": 0.5, "share_of_its_oxygens_on_Hf": 0.35}}, "Si_O_Si_bridges": 40, "oxygens_on_one_Si": 16, "O_O_bonds": 0}, "structure_from_the_learned_potentials": {"cell_angstrom": [10.5, 10.5, 30.0], "elements": "O O O O O Si Si O Si Si Si Si O O O O O O Si O O O Si O Si Si O Si Si O O O O O O Si O O O O Si O O O O Si Si Si O O O Si Si Si O O O O O O O Si O O O Si O O Si Si O O Hf Hf O Hf Hf O Hf O O O O O Hf O O O O Hf O O Hf Hf Hf Hf Hf O Hf O O Hf Hf O O O O O O O O Hf O O Hf O Hf O O O O O Hf O O Hf O O O O O Hf O O O O Hf O Hf O O O Hf O Dy O O O O O O Dy Pa O O Pa O Dy O O O O Dy O Pa Pa O O", "tags": "111000101010110100111100010011000101110011101011010100111101110001110000212121122211121111122121111122212111222222222221211111122122211121121222111111111111111111111111", "positions_angstrom": [[9.53, 9.858, 10.579], [1.579, 7.727, 10.272], [10.41, 7.392, 13.233], [3.056, 2.138, 5.487], [9.836, 2.84, 7.78], [6.588, 8.017, 8.737], [9.863, 7.758, 14.703], [6.633, 6.939, 7.532], [2.945, 8.228, 9.592], [5.746, 5.693, 7.044], [4.972, 4.201, 11.398], [9.728, 3.36, 6.225], [5.891, 0.343, 17.046], [4.917, 5.724, 14.832], [7.892, 8.933, 8.582], [0.926, 0.254, 12.084], [4.562, 0.267, 6.654], [6.863, 2.815, 7.72], [5.188, 7.191, 11.168], [1.363, 2.735, 12.679], [3.593, 3.934, 12.243], [6.487, 7.444, 10.232], [1.737, 2.535, 6.321], [1.404, 1.349, 7.397], [3.181, 6.99, 6.9], [0.295, 6.989, 9.594], [0.522, 5.616, 8.729], [4.098, 9.515, 7.521], [4.698, 7.777, 17.28], [3.355, 0.946, 12.921], [2.936, 9.624, 8.673], [5.341, 8.984, 8.41], [10.031, 4.957, 6.351], [9.105, 1.636, 11.922], [1.696, 6.51, 6.499], [10.181, 0.758, 11.159], [4.021, 8.267, 10.814], [1.101, 5.249, 12.33], [3.284, 7.019, 8.535], [5.412, 4.876, 8.406], [1.777, 1.221, 13.044], [0.42, 1.581, 9.924], [5.9, 1.712, 12.725], [1.871, 3.975, 7.089], [5.311, 3.155, 10.154], [6.883, 3.196, 6.125], [10.178, 6.066, 12.334], [2.12, 4.131, 12.911], [3.531, 8.483, 6.398], [2.228, 9.068, 14.327], [0.426, 2.668, 5.365], [1.25, 10.017, 15.149], [5.512, 3.273, 8.52], [0.095, 1.511, 8.352], [10.238, 8.178, 8.637], [5.605, 7.384, 12.736], [9.844, 6.531, 10.813], [0.095, 6.805, 15.81], [6.562, 4.777, 5.996], [1.669, 10.127, 16.747], [4.662, 5.709, 10.865], [9.311, 9.463, 9.028], [9.449, 0.382, 8.255], [4.343, 6.039, 6.32], [8.344, 2.953, 5.517], [4.768, 1.198, 13.704], [4.457, 2.348, 14.88], [6.266, 4.38, 12.391], [0.892, 5.282, 7.191], [4.426, 1.811, 6.278], [4.299, 2.592, 7.701], [5.72, 2.302, 5.43], [7.351, 1.695, 24.205], [0.271, 2.662, 20.478], [2.098, 0.551, 24.624], [0.255, 8.109, 20.5], [3.85, 1.702, 24.205], [5.561, 9.418, 20.944], [9.102, 0.049, 19.093], [2.095, 5.805, 24.632], [0.347, 2.955, 22.626], [9.098, 8.244, 24.574], [5.431, 6.798, 20.516], [9.166, 9.377, 20.928], [3.898, 2.627, 20.471], [5.602, 0.551, 24.628], [9.783, 2.944, 15.601], [4.616, 8.816, 18.568], [2.047, 1.734, 20.251], [7.398, 2.633, 20.544], [5.639, 1.56, 20.631], [0.345, 5.48, 22.818], [3.846, 6.955, 24.202], [1.999, 1.149, 18.089], [9.098, 9.612, 23.096], [5.769, 5.2, 19.174], [7.292, 7.893, 20.479], [2.044, 4.206, 21.019], [9.104, 5.371, 19.295], [4.852, 6.236, 17.713], [9.096, 5.803, 24.635], [0.347, 1.698, 24.205], [5.599, 9.616, 23.099], [5.642, 4.069, 20.951], [5.598, 5.807, 24.632], [2.105, 9.142, 20.994], [9.071, 6.866, 20.779], [9.117, 4.817, 17.263], [7.35, 0.23, 22.807], [5.597, 2.993, 24.579], [9.099, 2.99, 24.588], [2.097, 9.618, 23.096], [2.094, 8.246, 24.568], [0.347, 8.206, 22.615], [7.348, 6.952, 24.204], [0.347, 0.233, 22.81], [9.097, 4.362, 23.113], [7.357, 2.952, 22.626], [5.594, 8.247, 24.574], [7.578, 1.442, 15.068], [3.848, 8.207, 22.616], [3.828, 4.132, 19.083], [2.076, 5.19, 19.25], [0.397, 4.026, 18.951], [7.364, 9.304, 19.085], [5.749, 0.169, 19.044], [2.046, 5.427, 17.173], [7.352, 8.202, 22.618], [3.847, 5.479, 22.819], [3.922, 1.172, 18.821], [3.851, 0.233, 22.812], [5.598, 4.367, 23.11], [2.1, 2.992, 24.58], [5.645, 3.735, 17.175], [9.132, 4.098, 20.952], [9.12, 1.506, 20.72], [0.346, 6.954, 24.202], [7.448, 3.965, 19.029], [3.917, 8.221, 20.516], [9.096, 0.546, 24.626], [0.319, 6.555, 19.037], [7.35, 5.479, 22.818], [2.095, 4.365, 23.109], [3.85, 2.955, 22.623], [7.743, 2.625, 13.179], [7.344, 4.227, 14.972], [8.89, 5.288, 12.967], [8.687, 10.303, 17.077], [10.26, 9.31, 15.078], [1.271, 1.023, 14.581], [2.219, 2.734, 16.965], [1.306, 7.822, 17.363], [6.903, 5.882, 13.96], [0.078, 1.468, 18.634], [2.262, 4.386, 14.539], [0.451, 4.295, 16.274], [7.45, 1.424, 18.82], [7.758, 2.958, 16.847], [3.313, 7.875, 16.452], [8.226, 7.691, 14.734], [7.396, 6.474, 18.966], [0.2, 9.195, 18.832], [4.152, 8.274, 14.411], [5.211, 10.228, 14.342], [4.026, 4.059, 16.019], [7.191, 10.004, 15.73], [2.65, 7.073, 19.465], [5.804, 8.164, 16.129]]}, "structure_after_r2SCAN": {"cell_angstrom": [10.5, 10.5, 30.0], "elements": "O O O O O Si Si O Si Si Si Si O O O O O O Si O O O Si O Si Si O Si Si O O O O O O Si O O O O Si O O O O Si Si Si O O O Si Si Si O O O O O O O Si O O O Si O O Si Si O O Hf Hf O Hf Hf O Hf O O O O O Hf O O O O Hf O O Hf Hf Hf Hf Hf O Hf O O Hf Hf O O O O O O O O Hf O O Hf O Hf O O O O O Hf O O Hf O O O O O Hf O O O O Hf O Hf O O O Hf O Dy O O O O O O Dy Pa O O Pa O Dy O O O O Dy O Pa Pa O O", "tags": "111000101010110100111100010011000101110011101011010100111101110001110000212121122211121111122121111122212111222222222221211111122122211121121222111111111111111111111111", "positions_angstrom": [[9.57, 9.807, 10.558], [1.594, 7.722, 10.283], [10.566, 7.124, 13.275], [3.056, 2.138, 5.487], [9.836, 2.84, 7.78], [6.588, 8.017, 8.737], [10.033, 7.301, 14.779], [6.633, 6.939, 7.532], [2.964, 8.221, 9.604], [5.746, 5.693, 7.044], [5.009, 4.091, 11.399], [9.728, 3.36, 6.225], [6.068, -0.072, 17.006], [5.035, 5.464, 14.779], [7.892, 8.933, 8.582], [1.09, 0.071, 11.956], [4.562, 0.267, 6.654], [6.863, 2.815, 7.72], [5.227, 7.086, 11.154], [1.461, 2.469, 12.818], [3.644, 3.738, 12.216], [6.499, 7.377, 10.203], [1.737, 2.535, 6.321], [1.404, 1.349, 7.397], [3.181, 6.99, 6.9], [0.314, 6.97, 9.614], [0.522, 5.616, 8.729], [4.098, 9.515, 7.521], [4.837, 7.403, 17.199], [3.443, 0.706, 13.028], [2.936, 9.624, 8.673], [5.341, 8.984, 8.41], [10.031, 4.957, 6.351], [9.275, 1.474, 12.037], [1.696, 6.51, 6.499], [10.297, 0.654, 11.15], [4.058, 8.173, 10.826], [1.159, 4.966, 12.306], [3.284, 7.019, 8.535], [5.412, 4.876, 8.406], [1.855, 0.928, 13.079], [0.436, 1.562, 9.925], [5.979, 1.485, 12.699], [1.871, 3.975, 7.089], [5.346, 3.09, 10.14], [6.883, 3.196, 6.125], [10.274, 5.842, 12.317], [2.199, 3.884, 12.942], [3.531, 8.483, 6.398], [2.403, 8.767, 14.197], [0.426, 2.668, 5.365], [1.485, 9.614, 15.176], [5.512, 3.273, 8.52], [0.095, 1.511, 8.352], [10.228, 8.136, 8.647], [5.724, 7.202, 12.712], [9.92, 6.429, 10.85], [0.203, 6.197, 15.769], [6.562, 4.777, 5.996], [2.025, 9.771, 16.721], [4.674, 5.604, 10.896], [9.322, 9.446, 9.006], [9.449, 0.382, 8.255], [4.343, 6.039, 6.32], [8.344, 2.953, 5.517], [4.89, 0.978, 13.734], [4.62, 2.148, 14.901], [6.324, 4.231, 12.371], [0.892, 5.282, 7.191], [4.426, 1.811, 6.278], [4.299, 2.592, 7.701], [5.72, 2.302, 5.43], [7.537, 1.222, 24.132], [0.461, 2.226, 20.4], [2.284, 0.079, 24.551], [0.427, 7.693, 20.412], [4.036, 1.229, 24.132], [5.753, 8.967, 20.859], [9.288, -0.353, 18.991], [2.281, 5.332, 24.559], [0.533, 2.482, 22.553], [9.284, 7.772, 24.501], [5.599, 6.366, 20.416], [9.349, 8.945, 20.847], [4.107, 2.215, 20.403], [5.788, 0.078, 24.555], [9.856, 2.642, 15.424], [4.779, 8.412, 18.503], [2.251, 1.319, 20.176], [7.58, 2.193, 20.482], [5.826, 1.115, 20.61], [0.531, 5.007, 22.745], [4.031, 6.482, 24.129], [2.241, 0.803, 18.023], [9.284, 9.14, 23.023], [5.951, 4.766, 19.074], [7.467, 7.468, 20.388], [2.23, 3.773, 20.945], [9.275, 4.939, 19.25], [5.006, 5.851, 17.608], [9.281, 5.33, 24.562], [0.533, 1.225, 24.132], [5.785, 9.143, 23.026], [5.814, 3.631, 20.859], [5.783, 5.334, 24.559], [2.273, 8.706, 20.914], [9.244, 6.436, 20.7], [9.26, 4.365, 17.23], [7.536, -0.243, 22.734], [5.783, 2.52, 24.506], [9.284, 2.517, 24.515], [2.283, 9.146, 23.023], [2.28, 7.773, 24.495], [0.533, 7.733, 22.542], [7.534, 6.479, 24.131], [0.533, -0.24, 22.737], [9.283, 3.889, 23.04], [7.543, 2.48, 22.553], [5.78, 7.775, 24.501], [7.62, 1.155, 15.005], [4.034, 7.734, 22.543], [4.0, 3.725, 18.986], [2.247, 4.77, 19.186], [0.572, 3.605, 18.872], [7.564, 8.88, 18.986], [5.938, -0.252, 19.012], [2.242, 5.015, 17.112], [7.538, 7.729, 22.545], [4.033, 5.006, 22.746], [4.151, 0.806, 18.759], [4.037, -0.24, 22.739], [5.784, 3.894, 23.037], [2.285, 2.52, 24.507], [5.845, 3.453, 17.166], [9.331, 3.651, 20.89], [9.313, 1.065, 20.632], [0.532, 6.481, 24.129], [7.635, 3.542, 18.991], [4.093, 7.774, 20.442], [9.282, 0.074, 24.553], [0.503, 6.124, 18.966], [7.536, 5.006, 22.745], [2.281, 3.893, 23.036], [4.035, 2.482, 22.55], [7.81, 2.422, 13.19], [7.405, 3.979, 14.929], [8.962, 5.09, 12.939], [8.831, 10.078, 16.951], [10.63, 8.694, 15.423], [1.233, 0.574, 14.553], [2.399, 2.385, 16.888], [1.433, 7.384, 17.265], [7.007, 5.659, 13.944], [0.299, 1.041, 18.562], [2.39, 4.162, 14.557], [0.578, 3.866, 16.246], [7.607, 1.004, 18.776], [7.88, 2.602, 16.77], [3.448, 7.486, 16.376], [8.405, 7.373, 14.796], [7.569, 6.049, 18.885], [0.327, 8.743, 18.708], [4.319, 8.016, 14.365], [5.348, 9.997, 14.348], [4.19, 3.865, 16.059], [7.334, 9.7, 15.651], [2.836, 6.65, 19.379], [5.935, 7.845, 16.056]]}, "notes_on_the_results": {"known_limit": "Where our DFT code holds a lanthanide's 4f shell in the core, it uses pslibrary's PAW files with an added f projector. That projector was set by agreement with VASP, so a repeat in VASP isn't wholly independent. "}, "run_times": ["melt and quench of 2 cells with the learned potential PET-MAD, 64 runs (168 atoms): 2,068 to 5,717 s each on 4 vCPUs (AMD EPYC, Intel Xeon).", "r²SCAN relaxation in our DFT code, 128 runs (168 atoms): 324 to 1,745 s each on 16 vCPUs (AMD EPYC, Intel Xeon).", "HSE06 single point in our DFT code, 4 runs (168 atoms): 558 to 1,203 s each on 16 vCPUs (AMD EPYC, Intel Xeon)."]}